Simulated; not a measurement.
{"formula": "Nd2Cu2O5", "space_group": "Pbam", "property": "lattice thermal conductivity", "of": {"temperature_K": 600}, "method": {"name": "the phonons' Boltzmann equation with three-phonon, four-phonon and isotope scattering but none by spins, and wave-like tunnelling between branches, on forces from r²SCAN", "program": "Our DFT code, phono3py 4.13 and FourPhonon 1.3, with our own scripts for the force constants", "known_error": "In our tests near 300 K, some in PBEsol, crystals that were too anharmonic for this method or had imaginary modes came out at 0.3 to 4 times the measured value."}, "notes": ["The forces are those of the antiferromagnetic state that was calculated, at 0 K. Heat that the spins carry is left out, and so is their scattering of phonons. That scattering would lower the lattice's part, above all where the spins are disordered. In our test at 300 K, MnF₂, MnO and MnTe, and NiO and Fe₂O₃ with a U, came out at 0.7 to 1.4 times their measured conductivities, but Cr₂O₃ at 3.4 times.", "An element's sites are numbered in the order in which the structure lists them.", "Wavevectors q are in the reciprocal axes of the conventional cell.", "Our tests of these vibrations against measurement had no crystal with a partly filled 4f shell in the core.", "The remaining notes are on the crystal's structure and ground state.", "Nd is calculated as trivalent, with its 4f electrons held in the core, so their moment and levels are left out. Its PAW file is pslibrary's, regenerated with an added f projector that was set by agreement with VASP.", "r²SCAN can choose the wrong magnetic order, or give one to a crystal that really has none."], "caution": "Some of these results are doubtful; see the notes after them.", "structure": {"cell": {"a": 5.666, "b": 10.08, "c": 3.769}, "sites": [["Nd", "4g", 0.1505, 0.1491, 0], ["Cu", "4h", 0.1902, 0.4053, 0.5], ["O", "2b", 0, 0, 0.5], ["O", "4g", 0.2231, 0.3998, 0], ["O", "4h", 0.0857, 0.7067, 0.5]], "relaxed_in": "r²SCAN", "starting_structure": "a measured one from the Crystallography Open Database"}, "values": {"conductivity_W_per_m_K": null}, "ground_state": {"method": "r²SCAN", "program": "our DFT code", "energy_above_hull_meV_per_atom": 31, "magnetic_order_without_4f_moments": "antiferromagnetic"}, "notes_on_the_results": {"notes": ["The conductivity isn't settled, since at 600 K the calculated widths of its phonons are on average 9.8% of their frequencies, and we trust this perturbation theory only up to 8%. The fitted force constants give no imaginary phonon.", "The solution itself came to 1.69 W/(m K), as a mean over directions. That and the figures below may be far off, and count as no values. In our tests, crystals that were too anharmonic mostly came out at 0.4 to 0.9 times their measured conductivities, but CuI at 4 times. The force constants were fitted to the forces in 40 randomly displaced supercells, with Born charges found by perturbation theory in our DFT code with PBEsol+U, on the crystal as relaxed in that, with a U of 7 eV on Cu.", "By direction, the solution came to 1.51 W/(m K) along a, 1.32 along b and 2.23 along c.", "The heat capacity is 3.29 MJ/(m³ K). In displacements as large as classical thermal motion's, the cubic forces are 23% of the harmonic ones. The strongest bonds set that figure, which says little of a loosely held atom. Over all the modes, most of which carry little heat, the phonons' widths are on average 9.8% of their frequencies. Four-phonon collisions make 15% of the scattering of those that carry the heat.", "Half of the heat is carried by phonons below 67 cm⁻¹, and nine tenths below 329, in a spectrum that reaches 702 and whose widest gap runs from 567 to 612. Half is carried by free paths of over 2.7 nm, in modes that hold 1.6% of the heat capacity. Half is carried by phonons that are faster than 2.5 km/s, and half by those that live longer than 1.1 ps. These medians follow whichever modes still carry the heat, so more scattering can raise them.", "By frequency, in steps of 100 cm⁻¹ from zero, the shares of the heat are 62, 15, 10, 4, 3 and 2%, with 3% above 600. By branch, counted from the lowest at each wavevector, the first 6 carry 19, 20, 14, 4, 3 and 3%, and the other 48 together 37%.", "These are the 8 modes with the largest shares of the heat on this mesh of 385 wavevectors, each with its number of equivalent wavevectors, its frequency, speed and lifetime, and their joint share: branch 3 at q = (1/7, 0, 0), ×2, 37 cm⁻¹, 4.1 km/s, 8.1 ps, 2.7%; branch 2 at q = (0, 0, 1/11), ×2, 26 cm⁻¹, 3.2 km/s, 13 ps, 2.5%; branch 2 at q = (1/7, 0, 0), ×2, 27 cm⁻¹, 3.1 km/s, 11 ps, 2.3%; branch 2 at q = (0, 1/5, 0), ×2, 21 cm⁻¹, 3.1 km/s, 16 ps, 2.3%; branch 1 at q = (0, 0, 1/11), ×2, 23 cm⁻¹, 2.9 km/s, 14 ps, 2.3%; branch 1 at q = (0, 1/5, 0), ×2, 19 cm⁻¹, 2.8 km/s, 20 ps, 2.2%; branch 3 at q = (1/7, 1/5, 0), ×4, 57 cm⁻¹, 5.0 km/s, 2.7 ps, 2.2%; branch 1 at q = (0, 1/5, 1/11), ×4, 33 cm⁻¹, 3.1 km/s, 7.0 ps, 2.0%. The modes nearest Γ also stand for the longer waves that the mesh misses, so their shares, and those of the lowest frequencies, depend on the mesh.", "It would be 11% higher without four-phonon scattering, the same with one isotope of each element, and the same by relaxation times, which treat every collision as resisting the flow. Tunnelling between modes gives 40% of it, or 0.68 W/(m K), which is left out of the shares of the heat above. Our own correction for the longest sound waves, which phono3py's mesh samples poorly, gives 8% of the conductivity. In grains of 100 nm, whose walls scatter every phonon, it is 1.58 W/(m K), or 93% as much. That includes 0.68 W/(m K) of tunnelling, which was calculated again with the walls' scattering added to the modes' widths. Of the heat in those grains, tunnelling aside, half is carried below 76 cm⁻¹ and nine tenths below 370, and the lowest three branches carry 49%. With tunnelling, the conductivity within such a grain is 1.41 W/(m K) along a, 1.22 along b and 2.13 along c. Tunnelling isn't calculated again for the mean values without four-phonon scattering and with one isotope of each element, but is held at 0.68 W/(m K).", "By the fitted force constants, the lowest optical mode at Γ is 66 cm⁻¹, moving the atoms mostly along c, with 85% of its kinetic energy on Nd; and the lowest mode of the waves that double the cell, at q = (1/2, 0, 1/2), is 40 cm⁻¹, with 74% of its kinetic energy on Nd and 25% on O (16% on O2). Under 40 cm⁻¹ the fit can be off by tens of cm⁻¹, and can hide a weak instability. A mode can be low because its atoms are heavy, so these shares needn't show which atom is held most loosely.", "At 600 K its phonons are strongly damped. Heat then also shifts their frequencies, which is left out, and can change the value by a third or more. The 4f levels of Nd, which scatter phonons and hold heat in a real crystal, are left out.", "A separate calculation of its harmonic spectrum, by frozen waves, found no imaginary mode at its own wavevectors.", "The remaining notes are on the crystal's structure and ground state.", "Another structure of this formula, one from Alexandria in space group C2/m, lies 5 meV per atom below the crystal.", "Without a U, the gap in r²SCAN of a compound with moments on an open d shell can be several times too narrow."]}, "run_times": {"this_property": ["Drawing of randomly displaced supercells: 3 s on 4 vCPUs (AMD EPYC).", "Our DFT code, r²SCAN single point, 44 runs (spin-polarised): from 49 s (108 atoms, 6 k-points) to 4.4 min (180 atoms, 9 k-points) on 16 vCPUs, summing to 81 min.", "Our DFT code, PBEsol+U single point, 2 runs (36 atoms, 24 k-points, spin-polarised): 42 to 52 s each on 4 vCPUs (AMD EPYC).", "Our DFT code, PBEsol+U single point (36 atoms, 90 k-points, spin-polarised): 34 s on 16 vCPUs (AMD EPYC).", "Our DFT code, PBEsol+U search for the lowest filling of the orbitals (36 atoms, 8 k-points, spin-polarised, light settings): 24 s on 4 vCPUs (AMD EPYC).", "Our DFT code, PBEsol+U relaxation (36 atoms, 24 k-points, spin-polarised, 8 steps): 1.9 min on 16 vCPUs (AMD EPYC).", "Our DFT code, PBEsol+U single point with band energies, 3 runs (36 atoms, 90 k-points, spin-polarised): from 36 s (bands at 24 k-points) to 63 s (bands at 57 k-points) on 16 vCPUs (AMD EPYC), summing to 2.4 min.", "Our DFT code, PBEsol+U DFPT permittivity and Born charges with their ground state (36 atoms, 48 k-points, 192-point k-mesh for the field's response in a reduced basis, spin-polarised): 9.2 min on 32 vCPUs (AMD EPYC).", "phono3py and FourPhonon, phonon Boltzmann transport with three-phonon scattering and randomly sampled four-phonon processes, after a fit of force constants to given forces (18 atoms, 385 three-phonon q-points): 3.1 min on 16 vCPUs (AMD EPYC).", "Together these used 29 vCPU-hours."]}}